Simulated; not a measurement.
{"reaction": "BMe2(dmae) → BMe2 + dmae", "what": "Loss of dmae from (2-dimethylaminoethoxy)dimethylborane as a radical, in the gas", "ligands": {"Me": "methyl", "dmae": "2-dimethylaminoethoxo"}, "about": "Each species is calculated as one uncharged molecule in vacuum, in its lowest form found, whatever its form in a real solid, liquid or vapour. Molecules are chosen to fill series, and some have never been made.", "series": ["Loss of dmae from MMe2(dmae) as a radical, in the gas", "Loss of X from BMe2X as a radical, in the gas"], "method": {"program": "Our DFT code, in Gaussian basis sets, with all electrons and scalar relativity (X2C).", "structures": "Shapes, conformers and spins were searched with the learned potential OrbMol-v2. The lowest few of each spin were then relaxed in PBE0-D3(BJ), which also gave the harmonic vibrations. That used x2c-TZVPPall on C and H, and the energies' basis on other atoms.", "energies": "Single points on those structures, each with a search for lower electronic states, in x2c-TZVPPall (quadruple zeta from K on) with added diffuse functions, and with no counterpoise correction. Open shells are unrestricted, and so is a singlet where that lowers it. Each species has the spin that is lowest in ωB97M-V, which is the main method. ωB97M(2) is a double hybrid.", "CCSD(T)": "On restricted Hartree–Fock orbitals, in x2c-TZVPPall, plus MP2's change on going to x2c-QZVPPall with added diffuse functions. Hf to Hg instead have cc-pwCVTZ-PP and cc-pwCVQZ-PP, with core potentials. The valence is correlated, with any shells just under it, and the rest is frozen. It isn't extrapolated to a complete basis.", "ωB97M-V in PySCF": "A repeat in a second code, PySCF, on the same structures, in def2-TZVPPD, which has core potentials beyond Kr and otherwise no relativity.", "thermal_terms": "An ideal gas at 1 bar, of rigid rotors with PBE0-D3(BJ)'s unscaled harmonic vibrations. The entropy of modes under about 100 cm⁻¹ is damped by Grimme's formula. Only one conformer counts, so entropies and free energies of floppy molecules are rough. All the methods share these terms, and the spin–orbit shift.", "charges_and_bond_orders": "Intrinsic charges and spin populations come from our DFT code's own form of intrinsic atomic orbitals, and bond orders are Wiberg–Mayer indices in similar orbitals.", "spin_orbit_coupling": "Only degenerate radicals' first-order lowering is counted, from their PBE0 orbitals, or for a free atom from our DFT code's built-in PBE atom."}, "check_against_measurements": "This reaction counts as unchecked, as the check had too few cases like it. On 36 measured main-group bond enthalpies (nearly all to H, halogens or alkyls, and none of them to Ga or In), ωB97M-V is off by a mean of 10 kJ/mol (3.1%), and passes the marks that were set beforehand.", "check_of_the_search": "Of 139 random reactions that were searched again, with 2.5 times the effort and other random starts, 0 of 263 species and 2 of 32 saddles came out over 4 kJ/mol lower. The largest fall in a barrier was 41 kJ/mol (13%). The reaction enthalpies moved by a mean of 0.1 kJ/mol (0.04%). That leaves out 1 whose repeat hadn't ended.", "products_less_reactants": {"enthalpy_at_298_K_kJ_per_mol": {"ωB97M-V": 584.8, "PBE0-D3(BJ)": 546.3, "r²SCAN-D4": 519.2, "ωB97M(2)": 590.9, "CCSD(T)": 597.4, "ωB97M-V in PySCF": 584.4}, "agreement": "The 6 values agree on its sign. They span 78 kJ/mol, or 13% of ωB97M-V's.", "its_parts_kJ_per_mol": {"ωB97M-V electronic energy": 608.0, "spin–orbit shift": 0.0, "PBE0-D3(BJ) zero-point energy": -30.4, "heating to 298 K": 7.1}, "PBE0-D3(BJ)_entropy_at_298_K_J_per_mol_K": 235, "ωB97M-V_Gibbs_energy_at_1_bar_kJ_per_mol": {"298 K": 515, "500 K": 468, "700 K": 421}, "D3(BJ)_dispersion's_part_of_PBE0's_value_kJ_per_mol": 21.2}, "the_broken_bond_in_PBE0-D3(BJ)": {"ligand": "dmae", "binds": "by 2 of its 2 possible donor atoms", "distances_Å": {"B–O": 1.46, "B–N": 1.722}, "sum_of_those_bonds'_orders": 1.48, "ligand's_intrinsic_charge_e": 0.07, "ligand's_Bader_charge_e": -0.73, "electronic_energy_to_part_the_unrelaxed_fragments_kJ_per_mol": 649, "their_relaxation_afterwards_kJ_per_mol": {"the rest": -22, "the ligand": -58}}, "ceilings_on_the_rate": {"method": "A rough ceiling, as no path was searched: the equilibrium constant, times the rate at which the two products would rejoin if every collision of hard spheres 5 Å across did so, and at most kT/h. A barrier to rejoining, a change of spin or the need to line up makes the real rate lower, perhaps by powers of ten. It's the forward rate alone, in the high-pressure limit, so a small molecule at a reactor's pressure can be far slower, and a surface far faster. The rates aren't checked against measurements, and an error of 10 kJ/mol changes one 8-fold at 300 °C. The methods share their entropies, whose error can be tenfold too, and isn't in the spread.", "200 °C": {"log10_of_the_rate_per_s": {"ωB97M-V": -42.5, "PBE0-D3(BJ)": -38.2, "r²SCAN-D4": -35.2, "ωB97M(2)": -43.1, "CCSD(T)": -43.9}, "spread_across_methods_in_powers_of_ten": 8.6, "in_ωB97M-V": {"set_by": "the products' parting", "ΔH_kJ_per_mol": 585, "log10_of_the_prefactor_of_exp(−ΔH/RT)_per_s": 22.2}}, "300 °C": {"log10_of_the_rate_per_s": {"ωB97M-V": -31.2, "PBE0-D3(BJ)": -27.7, "r²SCAN-D4": -25.3, "ωB97M(2)": -31.8, "CCSD(T)": -32.4}, "spread_across_methods_in_powers_of_ten": 7.1, "in_ωB97M-V": {"set_by": "the products' parting", "ΔH_kJ_per_mol": 585, "log10_of_the_prefactor_of_exp(−ΔH/RT)_per_s": 22.1}}, "400 °C": {"log10_of_the_rate_per_s": {"ωB97M-V": -23.4, "PBE0-D3(BJ)": -20.4, "r²SCAN-D4": -18.3, "ωB97M(2)": -23.9, "CCSD(T)": -24.4}, "spread_across_methods_in_powers_of_ten": 6.1, "in_ωB97M-V": {"set_by": "the products' parting", "ΔH_kJ_per_mol": 585, "log10_of_the_prefactor_of_exp(−ΔH/RT)_per_s": 22.0}}}, "species": [{"species": "BMe2(dmae)", "name": "(2-dimethylaminoethoxy)dimethylborane", "formula": "C6H16BNO", "spin": "singlet", "starts_relaxed": {"by the learned potential": 24, "by DFT, until clearly higher": 1}, "in_PBE0-D3(BJ)": {"bonds_to_the_centre": [{"ligand": "Me", "count": 1, "distances_Å": {"B–C": 1.602}, "bond_order": 0.96, "relaxed_force_constant_N_per_m": 326, "ligand's_intrinsic_charge_e": -0.19}, {"ligand": "Me", "count": 1, "distances_Å": {"B–C": 1.617}, "bond_order": 0.94, "relaxed_force_constant_N_per_m": 298, "ligand's_intrinsic_charge_e": -0.22}, {"ligand": "dmae", "count": 1, "binds": "by 2 of its 2 possible donor atoms", "distances_Å": {"B–O": 1.46, "B–N": 1.722}, "sum_of_those_bonds'_orders": 1.48, "ligand's_intrinsic_charge_e": 0.07}], "angles_degrees": {"C–B–C": [114], "C–B–N": [108, 111], "C–B–O": [113, 115], "N–B–O": [96]}, "centre's_charge_e": {"intrinsic": 0.34, "Bader": 2.09}, "dipole_moment_D": 4.86, "highest_filled_level_eV": -6.48, "orbital_gap_eV": 6.1, "zero_point_energy_kJ_per_mol": 592.0, "entropy_at_298_K_J_per_mol_K": 412, "strongest_harmonic_infrared_bands_[cm⁻¹,km/mol]": [[969, 75], [1168, 216], [1325, 140], [2999, 81], [3103, 78]], "atoms_Å": "B 0.000 0.000 0.000; C 0.728 0.336 1.387; H 0.408 -0.299 2.217; H 1.821 0.284 1.321; H 0.492 1.365 1.672; C 0.320 1.065 -1.174; H -0.153 2.009 -0.889; H -0.073 0.816 -2.166; H 1.387 1.281 -1.290; O -1.415 -0.314 0.171; C -1.880 -1.090 -0.886; C -0.665 -1.821 -1.498; N 0.456 -1.559 -0.572; C 1.754 -1.619 -1.243; C 0.424 -2.524 0.535; H -2.625 -1.802 -0.513; H -2.366 -0.486 -1.663; H -0.817 -2.897 -1.617; H -0.400 -1.403 -2.467; H 1.954 -2.628 -1.612; H 2.531 -1.337 -0.533; H 1.764 -0.918 -2.073; H 1.238 -2.307 1.223; H -0.521 -2.421 1.063; H 0.532 -3.541 0.149"}}, {"species": "BMe2", "name": "dimethylboron", "formula": "C2H6B", "spin": "doublet", "⟨S²⟩_in_ωB97M-V": 0.751, "starts_relaxed": {"by the learned potential": 16, "by DFT, until clearly higher": 1}, "in_PBE0-D3(BJ)": {"bonds_to_the_centre": [{"ligand": "Me", "count": 2, "distances_Å": {"B–C": 1.544}, "bond_order": 1.09, "relaxed_force_constant_N_per_m": 382, "ligand's_intrinsic_charge_e": -0.12}], "angles_degrees": {"C–B–C": [129]}, "centre's_charge_e": {"intrinsic": 0.25, "Bader": 1.37}, "centre's_intrinsic_spin_population": 0.91, "dipole_moment_D": 1.06, "highest_filled_level_eV": -4.94, "orbital_gap_eV": 4.09, "zero_point_energy_kJ_per_mol": 193.3, "entropy_at_298_K_J_per_mol_K": 291, "strongest_harmonic_infrared_bands_[cm⁻¹,km/mol]": [[1009, 20], [1174, 29], [1328, 125], [1450, 16], [3056, 39]], "atoms_Å": "B 0.000 0.000 0.000; C -0.591 -1.391 -0.316; H -1.678 -1.278 -0.183; H -0.285 -2.186 0.365; H -0.435 -1.714 -1.353; C 0.295 1.178 -0.953; H -0.325 1.179 -1.859; H 1.333 1.023 -1.287; H 0.269 2.165 -0.491"}}, {"species": "dmae", "name": "2-dimethylaminoethoxyl radical", "formula": "C4H10NO", "smiles": "CN(C)CC[O]", "spin": "doublet", "⟨S²⟩_in_ωB97M-V": 0.758}], "run_times": ["search over shapes, conformers and spins, with the learned potential OrbMol-v2, 3 runs (9 to 25 atoms): 27 to 63 s each on 4 vCPUs (AMD EPYC).", "PBE0-D3(BJ) relaxations and vibrations, in our DFT code (25 atoms): 197 s on 8 vCPUs (AMD EPYC).", "single points in four functionals, with PBE0's charges and bond orders, in our DFT code (25 atoms): 168 s on 8 vCPUs (AMD EPYC).", "PBE0-D3(BJ) relaxations and vibrations, in our DFT code, 2 runs (9 to 16 atoms): 55 to 90 s each on 4 vCPUs (AMD EPYC).", "single points in four functionals, with PBE0's charges and bond orders, in our DFT code, 2 runs (9 to 16 atoms): 56 to 119 s each on 4 vCPUs (AMD EPYC).", "CCSD(T) in a triple-zeta basis, and MP2 in a quadruple-zeta one, in our DFT code (25 atoms): 683 s on 32 vCPUs (Intel Xeon).", "CCSD(T) in a triple-zeta basis, and MP2 in a quadruple-zeta one, in our DFT code (9 atoms): 32 s on 8 vCPUs (AMD EPYC).", "CCSD(T) in a triple-zeta basis, and MP2 in a quadruple-zeta one, in our DFT code (16 atoms): 837 s on 16 vCPUs (AMD EPYC).", "PBE0-D3(BJ) single points of the two unrelaxed fragments, in our DFT code (16 atoms): 15 s on 8 vCPUs (AMD EPYC)."]}